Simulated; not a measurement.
{"formula": "NiAlW2O8", "space_group": "P1", "property": "refractive index and optical absorption", "method": {"name": "r²SCAN+U by independent particles, moved to HSE06's gap, without excitons, local fields, phonons or spin–orbit coupling", "program": "dft", "known_error": "We have no test on magnets, and in our tests on 54 other crystals with direct gaps over 1.2 eV, it missed the refractive index measured below the gap by 3% on average."}, "notes": ["Those differ slightly, which adds to the error of any difference between the runs, and can by itself fail a check.", "In a magnet one shift for all transitions is crude, and those within an ion's own shell, which colour many such crystals, are missing. If p, d or f levels of W form a band edge, spin–orbit coupling mixes them, which can brighten a weak or forbidden transition, though not one that parity forbids, and can shrink the spread between polarisations.", "Spin–orbit coupling, which is left out, may change the gap and this spectrum.", "The onsets share the error of HSE06's gap. In our tests on 44 magnetic insulators of 3d metals, HSE06 missed the measured gap, mostly an edge of absorption, by 0.7 eV on average, and was usually too wide.", "The remaining notes are on the crystal's structure and ground state.", "The gap in r²SCAN+U may be too narrow, but a U on Mo or W can also open a gap in a crystal that is really a metal.", "The magnetic orders were compared without spin–orbit coupling, which is strong on W, and can change which is lowest.", "r²SCAN+U can choose the wrong magnetic order, or give one to a crystal that really has none."], "caution": "Some of these results are doubtful; see the notes after them.", "structure": {"cell": {"a": 4.973, "b": 5.528, "c": 9.017, "alpha": 90.27, "beta": 90.61, "gamma": 90.8}, "sites": [["Ni", "1a", 0, 0, 0], ["Ni", "1a", 0.4987, 0.2886, 0.5006], ["Al", "1a", 0.001, 0.9857, 0.5008], ["Al", "1a", 0.4979, 0.3006, 0.0016], ["W", "1a", 0.0055, 0.4792, 0.7511], ["W", "1a", 0.5061, 0.8215, 0.7479], ["W", "1a", 0.5122, 0.8234, 0.2457], ["W", "1a", 0.9971, 0.4794, 0.2527], ["O", "1a", 0.14, 0.2571, 0.3775], ["O", "1a", 0.1542, 0.7675, 0.3598], ["O", "1a", 0.1593, 0.7628, 0.8564], ["O", "1a", 0.1753, 0.2831, 0.8839], ["O", "1a", 0.3181, 0.0172, 0.6082], ["O", "1a", 0.319, 0.5319, 0.6371], ["O", "1a", 0.3287, 0.5303, 0.1355], ["O", "1a", 0.3502, 0.0456, 0.1134], ["O", "1a", 0.6383, 0.0402, 0.881], ["O", "1a", 0.6739, 0.5231, 0.8617], ["O", "1a", 0.6765, 0.0114, 0.3879], ["O", "1a", 0.6838, 0.5276, 0.3601], ["O", "1a", 0.824, 0.2871, 0.1126], ["O", "1a", 0.8262, 0.7621, 0.1309], ["O", "1a", 0.8306, 0.7609, 0.6277], ["O", "1a", 0.8577, 0.258, 0.6189]], "relaxed_in": "r²SCAN+U (U = 2.4 eV on Ni and 3 eV on W)", "starting_structure": "a calculated one from the Materials Project"}, "values": {"refractive_index_at_long_wavelengths": 2.41, "electronic_permittivity": 5.79, "refractive_index_at_589_nm": 2.36, "refractive_index_at_589_nm_by_polarisation": {"at 36° from b": 2.21, "at 36° from a": 2.39, "nearly perpendicular to the ab plane": 2.46}, "birefringence_at_long_wavelengths": 0.111, "birefringence_at_589_nm": 0.245, "abbe_number": null, "onset_of_direct_absorption_at_1_per_μm_eV": 1.35, "onset_above_band_gap_eV": 0.05, "onset_of_direct_absorption_at_10_per_μm_eV": 3.34, "direct_absorption_at_589_nm_per_μm": 3.5, "efficiency_of_an_ideal_solar_cell_0.5_μm_thick_by_direct_absorption_percent": 28.8}, "ground_state": {"method": "r²SCAN+U", "program": "dft", "energy_above_hull_meV_per_atom": 48, "magnetic_order": "antiferromagnetic"}, "notes_on_the_results": {"notes": ["Every transition is moved down by 0.11 eV, which makes the least direct gap 1.33 eV, as in HSE06. The band gap in HSE06 is 1.30 eV, and without phonons nothing is absorbed between the two.", "The transition across r²SCAN+U's least direct gap is forbidden or nearly so: its Kane energy 2|p|²/m is under 0.01 eV. No transition at that point up to 3.0 eV higher has a mean Kane energy of 1 eV.", "Some polarisation reaches 1 per μm at 1.33 eV, and at 1.47 eV all of them do, a spread of 0.14 eV. The first polarisation lies at 34° from b and the last at 34° from c, 86° apart.", "Up to 8 eV, the mean ε₂, smoothed by 0.1 eV, has peaks of 1.4 at 1.6 eV and 5.9 at 5.3 eV.", "Light of 589 nm lies above the direct gap, so the index there is the real part of a complex one, which we haven't tested and which can change fast with the wavelength. The mean index rises by 0.1140 from 656 to 486 nm, for an Abbe number of 11.9, which doesn't count, since the crystal absorbs at or near those wavelengths.", "Sunlight (AM1.5G) offers 35.8 mA/cm² above the band gap of 1.30 eV, of which a film 500 nm thick on a mirror, with no reflection at its front, absorbs 31.2. With only the radiative loss of a perfect absorber with that gap, a film's efficiency would be 28.8%.", "HSE06 can hold up moments and open a false gap in a compound of a 4d or 5d metal that is really a metal, as many ruthenates and molybdates are.", "The remaining notes are on the crystal's structure and ground state.", "The ground state's band edges weren't searched for again with spin–orbit coupling, so its gap with that may be too wide."]}, "run_times": {"this_property": ["HSE06 single point with band energies (48 atoms, 20 k-points, bands at 7 k-points, spin-polarised): 3.7 min on 32 vCPUs (AMD EPYC).", "PBEsol+U single point, 2 runs (48 atoms, 8 k-points, spin-polarised): 35 to 49 s each on 4 vCPUs (AMD EPYC).", "PBEsol+U search for the lowest filling of the orbitals (48 atoms, 8 k-points, spin-polarised, light settings): 1.7 min on 16 vCPUs (AMD EPYC).", "HSE06 single point with band energies (48 atoms, 20 k-points, bands at 7 k-points, spin-polarised): 20 min on 32 vCPUs (AMD EPYC).", "r²SCAN+U single point with independent-particle optics, 2 runs (48 atoms, 96 k-points, spin-polarised): 11 min (1 k-point for the optics, 118 empty bands) and 88 min (179 empty bands, k·p interpolation between the k-points) on 16 vCPUs (AMD EPYC).", "Together these used 40 vCPU-hours."]}}